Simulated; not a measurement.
{"formula": "YMoN3", "space_group": "Ama2", "property": "lattice thermal conductivity", "of": {"temperature_K": 300}, "method": {"name": "the phonons' Boltzmann equation with three-phonon, four-phonon and isotope scattering, and wave-like tunnelling between branches, on forces from r²SCAN", "program": "The DFT code, phono3py 4.13 and FourPhonon 1.3, with our own scripts for the force constants", "known_error": "In our test of r²SCAN near 300 K on 44 crystals that are bonded in three dimensions, it lay typically 13% above single crystals' measured values and 50% above polycrystals', and one in ten was off by a factor of 2."}, "notes": ["The crystal is taken as perfectly ordered, and any mixing of its elements on one kind of site, as in a solid solution, would usually lower the conductivity, and greatly if their masses differ widely.", "The conductivity is a mean over directions, for the perfect lattice as it is at 0 K, whether or not that survives to this temperature.", "The force constants were fitted to the forces in 142 randomly displaced supercells, with Born charges found by perturbation theory with r²SCAN.", "The strongest bonds set the cubic forces' share, which says little of a loosely held atom.", "The carriers' medians are weighted by the heat that each mode carries, and that of the free path needn't be the product of the other two. These medians follow whichever modes still carry the heat, so more scattering can raise them.", "The carriers' speed along a direction is only its part that way, and the figures that name no direction are of the mean.", "Branches are counted from the lowest at each wavevector.", "The phonons' mesh has 990 wavevectors, and a listed mode's share of the heat is that of all its equivalent wavevectors together. The modes nearest Γ also stand for the longer waves that the mesh misses, so their shares, and those of the lowest frequencies, depend on the mesh.", "Tunnelling between branches is in the conductivity, and is left out of the shares of the heat and of the medians.", "An element's sites are numbered in the order in which the structure lists them.", "Wavevectors q are in the reciprocal axes of the conventional cell. After ≡ comes the shortest equivalent one.", "The remaining notes are on the crystal's structure and ground state.", "The gap in r²SCAN is typically 20 to 30% too narrow, by our tests."], "structure": {"cell": {"a": 3.741, "b": 14.45, "c": 5.405}, "sites": [["Y", "4b", 0.25, 0.1676, 0], ["Mo", "4b", 0.25, 0.4114, 0.0508], ["N", "4b", 0.25, 0.0551, 0.6482], ["N", "4b", 0.25, 0.3028, 0.2301], ["N", "4b", 0.25, 0.3852, 0.7298]], "relaxed_in": "r²SCAN", "starting_structure": "a calculated one from the Alexandria database"}, "values": {"conductivity_W_per_m_K": 5.5, "conductivity_by_axis_W_per_m_K": {"a": 8.5, "b": 4.1, "c": 3.8}, "isotopically_pure_conductivity_W_per_m_K": 5.5, "conductivity_in_100_nm_grains_W_per_m_K": 3.5, "conductivity_by_axis_within_one_100_nm_grain_W_per_m_K": {"a": 5.8, "b": 2.3, "c": 2.5}, "frequency_below_which_heat_is_carried_in_100_nm_grains_cm-1": {"50%": 95, "90%": 313}, "percent_of_heat_by_the_lowest_three_branches_in_100_nm_grains": 54, "lattice_thermal_diffusivity_mm2_per_s": 2.6, "isochoric_heat_capacity_MJ_per_m3_K": 2.1, "heat_carriers": {"median_free_path_nm": 33, "median_speed_km_per_s": 3.5, "median_lifetime_ps": 11, "percent_of_heat_capacity_that_carries_half_the_heat": 0.67}, "heat_carriers_along_the_best_direction": {"median_speed_km_per_s": 3.1, "median_lifetime_ps": 6.0, "percent_of_heat_capacity_that_carries_half_the_heat": 0.74}, "heat_carriers_along_the_worst_direction": {"median_speed_km_per_s": 2.5, "median_lifetime_ps": 11, "percent_of_heat_capacity_that_carries_half_the_heat": 0.32}, "frequency_below_which_heat_is_carried_cm-1": {"50%": 61, "90%": 209}, "percent_of_heat_by_frequency_cm-1": {"0 to 50": 41, "50 to 100": 28, "100 to 150": 15, "150 to 200": 5, "200 to 250": 4, "250 to 300": 0, "300 to 350": 2, "350 to 400": 1, "over 400": 4}, "percent_of_heat_by_branch": {"1": 18, "2": 28, "3": 23, "4": 9, "5": 4, "6": 4, "7 to 30": 15}, "modes_that_carry_the_most_heat": [{"branch": 1, "at": "q = (1/15, 0, 0)", "equivalent_wavevectors": 2, "frequency_cm-1": 23, "speed_km_per_s": 3.9, "lifetime_ps": 200, "percent_of_heat": 5.4}, {"branch": 2, "at": "q = (0, 1/3, 0)", "equivalent_wavevectors": 2, "frequency_cm-1": 29, "speed_km_per_s": 3.6, "lifetime_ps": 130, "percent_of_heat": 4.3}, {"branch": 3, "at": "q = (1/15, 0, 0)", "equivalent_wavevectors": 2, "frequency_cm-1": 45, "speed_km_per_s": 7.3, "lifetime_ps": 36, "percent_of_heat": 3.5}, {"branch": 3, "at": "q = (0, 1/3, 0)", "equivalent_wavevectors": 2, "frequency_cm-1": 48, "speed_km_per_s": 6.1, "lifetime_ps": 32, "percent_of_heat": 2.9}, {"branch": 3, "at": "q = (0, 0, 1/11)", "equivalent_wavevectors": 2, "frequency_cm-1": 35, "speed_km_per_s": 6.2, "lifetime_ps": 38, "percent_of_heat": 2.4}, {"branch": 2, "at": "q = (0, 0, 1/11)", "equivalent_wavevectors": 2, "frequency_cm-1": 23, "speed_km_per_s": 4.2, "lifetime_ps": 78, "percent_of_heat": 2.2}, {"branch": 2, "at": "q = (0, 1/3, 1/11)", "equivalent_wavevectors": 4, "frequency_cm-1": 37, "speed_km_per_s": 3.7, "lifetime_ps": 43, "percent_of_heat": 2.2}, {"branch": 2, "at": "q = (1/15, 0, 0)", "equivalent_wavevectors": 2, "frequency_cm-1": 24, "speed_km_per_s": 4.1, "lifetime_ps": 72, "percent_of_heat": 2.2}], "heat_capacity_weighted_anharmonic_linewidth_percent_of_frequency": 2.4, "cubic_forces_at_classical_thermal_displacements_percent_of_harmonic": 13, "four_phonon_percent_of_heat_carrying_phonons_scattering": 5, "tunnelling_percent_of_conductivity": 5}, "ground_state": {"method": "r²SCAN", "program": "dft", "energy_above_hull_meV_per_atom": 34, "magnetic_order": "none"}, "notes_on_the_results": {"notes": ["The conductivity would be 5% higher without four-phonon scattering, and unchanged in the relaxation-time approximation.", "Our own correction for the longest sound waves, which phono3py's mesh samples poorly, gives 15% of the conductivity.", "The grains' walls are taken to scatter every phonon. The conductivity in grains includes 0.27 W/(m K) of tunnelling, which was calculated again with the walls' scattering added to the modes' widths. The values by axis within one grain include tunnelling.", "Tunnelling isn't calculated again for the mean values without four-phonon scattering and with one isotope of each element, but is held at 0.27 W/(m K).", "By the fitted force constants, the lowest optical mode at Γ is 79 cm⁻¹, with 49% of its kinetic energy on Y, 33% on Mo and 18% on N (11% on N3); and the lowest mode of the waves that double the cell, at the zone-boundary point q = (0, 0, 1) ≡ (0, 1, 0), is 54 cm⁻¹, moving the atoms mostly along c, with 47% of its kinetic energy on Y, 34% on Mo and 18% on N. A mode can be low because its atoms are heavy, so these shares needn't show which atom is held most loosely.", "A separate calculation of its harmonic spectrum, by frozen waves, found no imaginary mode at its own wavevectors.", "The remaining notes are on the crystal's structure and ground state.", "The crystal lies 34 meV per atom above another structure of this formula, one from the Materials Project in space group C2/c."]}, "run_times": {"this_property": ["Drawing of randomly displaced supercells: 1 s on 4 vCPUs (AMD EPYC).", "r²SCAN single point, 102 runs: from 5 s (40 atoms, 12 k-points) to 15 s (50 atoms, 3×3×3 k-mesh) on 16 vCPUs, summing to 15 min.", "r²SCAN single point, 44 runs: from 13 s (30 atoms, 12 k-points) to 23 s (30 atoms, 18 k-points) on 4 vCPUs, summing to 13 min.", "r²SCAN DFPT permittivity and Born charges with their ground state (10 atoms, 96 k-points, further k-points of its own for the field's response): 16 s on 16 vCPUs (AMD EPYC).", "phono3py and FourPhonon, phonon Boltzmann transport with three-phonon scattering and randomly sampled four-phonon processes, after a fit of force constants to given forces (10 atoms, 990 three-phonon q-points): 4.6 min on 16 vCPUs (AMD EPYC).", "Together these used 6.2 vCPU-hours."]}}